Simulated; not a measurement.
{"formula": "KTlPdBr6", "space_group": "C2", "property": "relaxed structure and formation energy", "method": {"name": "r²SCAN+rVV10", "program": "dft"}, "notes": ["A learned potential took the relaxation's first steps, and DFT finished it. No distortion of lower symmetry was looked for, except any that an order of spins or orbitals brings, so the crystal may be unstable against one.", "The values with spin–orbit coupling rest on a further run, with no atom moved. All the others leave it out.", "The hull is built from a list of measured and predicted phases of these elements, in the same method. Most of those were relaxed by a learned potential and then loosely by DFT, which in a few left the potential's cell as it was.", "In our tests the cohesive energies of 22 transition metals missed by 0.4 eV per atom on average, and a compound carries its elements' errors in proportion.", "Without spin–orbit coupling, which lowers free atoms of Tl, Pb, Bi and Po, the cohesive energy is too high.", "A label such as Br1 counts that element's sites, in the structure's order.", "The formation energy is relative to bcc K, hcp Tl, fcc Pd (ferromagnetic in r²SCAN+rVV10, unlike the real metal; the moments lower that metal by about 10 meV per Pd atom) and solid Br₂.", "Our list of phases has no other structure of this formula, so none was compared.", "In our tests on compounds of Rh, Ir, Pd, Pt or Au with oxygen or a halogen, the gap in r²SCAN+rVV10 was typically 30 to 50% narrower than HSE06's, which may itself be too wide."], "structure": {"cell": {"a": 7.624, "b": 11.047, "c": 7.083, "beta": 100.1}, "sites": [["K", "2a", 0, 0, 0], ["Tl", "2b", 0, 0.645, 0.5], ["Pd", "2b", 0, 0.2812, 0.5], ["Br", "4c", 0.134, 0.4379, 0.7197], ["Br", "4c", 0.1797, 0.7716, 0.7838], ["Br", "4c", 0.1881, 0.1259, 0.6817]], "relaxed_in": "r²SCAN+rVV10", "before_relaxation": {"source": "a calculated one from the Alexandria database", "space_group": "C2", "cell": {"a": 7.835, "b": 11.45, "c": 7.335, "beta": 98.85}, "sites": [["K", "2a", 0, 0, 0], ["Tl", "2b", 0, 0.653, 0.5], ["Pd", "2b", 0, 0.2967, 0.5], ["Br", "4c", 0.1301, 0.45, 0.7105], ["Br", "4c", 0.1689, 0.7769, 0.7773], ["Br", "4c", 0.1797, 0.1453, 0.6783]]}}, "values": {"formation_energy_eV_per_atom": -0.8, "energy_above_hull_meV_per_atom": 83, "cohesive_energy_eV_per_atom": 2.65, "band_gap_eV": 1.12, "gap_is_direct": false, "least_direct_gap_eV": 1.21, "density_g_per_cm3": 4.69, "volume_Å3_per_atom": 32.63, "magnetic_order": "none", "formation_energy_with_spin_orbit_eV_per_atom": -0.79, "band_gap_with_spin_orbit_eV": 1.1, "least_direct_gap_with_spin_orbit_eV": 1.19, "dimensions_of_bonding": 3, "is_polar": true, "nearest_neighbours_Å": {"Pd–Br": 2.43, "Tl–Br": 2.63, "K–Br": 3.19}, "neighbours": {"K": "8 Br (6 at 3.19 to 3.36 and 2 at 4.00 Å)", "Tl": "6 Br (2 at 2.63, 2 at 2.85 and 2 at 2.90 Å) [TlBr₆ octahedron, uneven bonds, angles 73 to 116°]", "Pd": "6 Br (2 at 2.43, 2 at 2.45 and 2 at 3.43 Å) [PdBr₄ square]", "Br1": "1 Pd at 2.43 Å, 1 Tl at 2.85 Å (Pd–Br–Tl 99°) and 1 K at 3.20 Å", "Br2": "1 Tl at 2.63 Å, 2 K at 3.36 and 4.00 Å and 1 Pd at 3.43 Å", "Br3": "1 Pd at 2.45 Å, 1 Tl at 2.90 Å and 1 K at 3.19 Å"}, "lowest_mixture_of_other_formulas": [{"formula": "K2PdBr6", "space_group": "P4/mnc", "share_of_atoms": 0.5, "formation_energy_eV_per_atom": -1.112, "structure_is_by_analogy": true}, {"formula": "Tl2PdBr6", "space_group": "Fm-3m", "share_of_atoms": 0.5, "formation_energy_eV_per_atom": -0.652, "structure_is_from": "Alexandria"}], "energy_above_that_mixture_meV_per_atom": 83}, "notes_on_the_results": {"notes": ["Through its 6 Br, Tl shares edges with 3 Pd. Through its 6 Br, Pd shares edges with 3 Tl. That count leaves out K.", "No moments survive from a start with parallel spins.", "The band gap is indirect, from the zone-boundary point k = (0, 0, 0.5) to Γ. The least direct gap lies at Γ. Here k is in the reciprocal axes of the conventional cell."], "on_the_method": {"known_error": "On compounds with a large volume per atom in our tests, it missed measured formation enthalpies by 0.06 eV per atom and volumes by 1.7% on average. Its competing phases and elements may have used any of our builds. Put on one zero, their energies agreed within 0.13 meV per atom in nine of ten, but about one magnetic run in fifty ended in another state."}}, "run_times": {"relaxation_and_ground_state": ["The learned potential PET-MAD, first guess at the structure, which DFT may not use (9 atoms): 13 s on 4 vCPUs (AMD EPYC).", "r²SCAN+rVV10 single point, 3 runs (9 atoms): from 9 s (3×3×3 k-mesh) to 35 s (144 k-points) on 4 vCPUs (Intel Xeon), summing to 64 s.", "r²SCAN+rVV10 relaxation (9 atoms, 30 k-points, 7 steps): 41 s on 4 vCPUs (Intel Xeon).", "r²SCAN+rVV10 single point with band energies (9 atoms, 36 k-points, bands at 79 k-points): 16 s on 16 vCPUs (Intel Xeon).", "r²SCAN+rVV10 single point with band energies (9 atoms, 36 k-points, bands at 16 k-points): 23 s on 4 vCPUs (Intel Xeon).", "r²SCAN+rVV10+SOC single point with band energies (9 atoms, 3×3×3 k-mesh, bands at 12 k-points): 15 s on 16 vCPUs (Intel Xeon).", "Together these used 18 vCPU-minutes."]}}